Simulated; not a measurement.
{"material": "amorphous Ti₄₂N₃₆Zr₂₂", "family": "amorphous metals", "design": {"base": "Ti", "second": "N", "second_percent": 36, "third": "Zr", "third_percent": 22, "fourth": null, "fourth_percent": 0}, "nominal_atomic_percent": {"N": 36.0, "Ti": 42.0, "Zr": 22.0}, "method": "One cell of this glass, which learned potentials quenched from the melt and DFT then relaxed. One cell's values scatter about the glass's. Where there is nitrogen, springs keep its atoms from pairing while a cell is hot, so a real melt might lose that nitrogen as gas. So fast a quench leaves more disorder than a real glass has, and the composition may really crystallise or unmix. VASP then calculated the cells in r²SCAN at one k-point, without spin. A cell counts as relaxed if no force is over 0.15 eV/Å. For the moduli, our DFT code relaxed the atoms of this cell further, to a tolerance of 0.01 eV/Å, in r²SCAN at one k-point, at VASP's volume and with spin treated as in VASP. No atom moved by more than 0.04 Å. Our DFT code then relaxed the atoms again under each of six strains, at ±1%. A cell gives no moduli if an atom then moves by over 0.15 Å. One k-point is coarse for a metal, so a finer mesh could move the moduli either way. The moduli are Voigt's averages, an upper bound. Neighbours are counted within the mean of their solid-angle shells (but within 0.4 Å of the sum of their covalent radii for a pair with N), and their means are over the atoms. The mean bond length averages each kind of bond's median. The formation energy is from the elements' crystals and molecules, whose runs had their own cutoff and k-meshes, with no correction.", "check_against_measurements": {"summary": "Against measurements on amorphous metals, this method's mean error, and its root-mean-square error in a change, were: density 3% high and 9% (31 cases); Young's modulus 9% low and 17% (58 cases, and 2 with no value). Over amorphous materials of all sorts, they were 1% high and 2% for 50 bond lengths, and 1% high and 13% for 53 coordination numbers. No formation energy or thermal conductivity was compared. Magnetisations were compared almost only for alloys rich in Fe, Co and Ni. The spins start parallel, so a dilute alloy can keep a moment here and really be no ferromagnet, as Co₄₅Y₅₅ did, with 0.12 T. Moduli for which DFT relaxed the atoms under strain, as here, weren't compared with measurements. In those that were, a learned potential proposed how the atoms shift, which relaxes them less fully, and so gives stiffer values. So this record's method is probably further below measured moduli, on average, than that comparison shows.", "properties": {"density": {"bar": "missed, with an error in a change of 9%, against a bar of 5.5% and 80% for predicting no change", "least_change_taken_as_resolved": "10%"}, "Young's modulus": {"bar": "unchecked", "least_change_taken_as_resolved": "22%"}}}, "atoms_in_the_cell": {"N": 36, "Ti": 42, "Zr": 22}, "density_g_per_cm3": 5.424, "youngs_modulus_gpa": 151.509, "mean_coordination": 10.0, "mean_bond_length_angstrom": 2.658, "formation_energy_ev_per_atom": -1.153, "bulk_modulus_gpa": 144.546, "shear_modulus_gpa": 57.16, "failures": [], "structure_from_the_learned_potential": {"cubic_cell_side_angstrom": 11.133, "positions_angstrom": {"N": [[10.025, 8.079, 7.414], [7.216, 5.365, 1.063], [6.886, 0.104, 7.07], [9.014, 4.025, 10.054], [10.692, 7.992, 4.843], [3.131, 2.609, 10.253], [0.995, 4.568, 10.859], [0.937, 5.463, 5.295], [8.936, 2.006, 6.569], [0.797, 2.822, 8.243], [0.76, 6.728, 2.432], [5.939, 2.925, 10.587], [3.157, 7.882, 4.498], [9.534, 1.989, 0.606], [7.748, 3.246, 2.904], [3.786, 5.987, 2.538], [6.85, 7.014, 5.131], [1.095, 5.855, 8.11], [3.167, 0.84, 7.87], [8.701, 8.483, 1.682], [1.514, 10.6, 9.978], [3.601, 3.986, 7.555], [1.483, 1.695, 5.504], [0.43, 9.622, 1.702], [2.238, 10.659, 4.064], [10.987, 10.96, 7.419], [5.003, 2.072, 2.49], [4.911, 9.427, 7.843], [3.664, 8.385, 10.241], [10.541, 3.924, 3.109], [1.623, 2.054, 2.794], [8.388, 9.339, 4.857], [6.803, 3.831, 5.461], [6.755, 8.794, 10.318], [9.6, 1.117, 3.554], [5.172, 9.48, 2.648]], "Ti": [[4.86, 6.696, 4.909], [5.855, 0.155, 2.594], [8.27, 1.432, 2.143], [2.428, 7.225, 8.886], [8.833, 7.468, 5.674], [3.952, 3.996, 2.654], [4.851, 0.234, 6.72], [1.724, 0.092, 2.164], [10.783, 2.974, 10.273], [6.274, 2.45, 4.044], [1.971, 2.912, 0.8], [1.076, 3.478, 4.362], [4.309, 4.194, 10.836], [0.477, 7.259, 6.57], [0.354, 0.714, 4.244], [3.434, 10.195, 9.009], [9.17, 2.997, 4.536], [7.87, 2.073, 10.425], [4.068, 9.798, 4.419], [4.6, 5.6, 8.1], [5.279, 7.865, 9.267], [10.839, 2.168, 2.189], [10.905, 1.704, 6.714], [7.648, 7.311, 0.492], [6.282, 10.454, 9.013], [2.239, 6.084, 3.754], [6.96, 2.31, 6.831], [5.404, 6.019, 1.411], [10.612, 7.841, 1.133], [2.433, 2.512, 6.929], [2.495, 5.375, 6.543], [3.568, 8.322, 6.702], [9.025, 3.452, 8.094], [3.971, 7.959, 2.627], [2.066, 4.245, 9.15], [0.114, 4.447, 7.035], [10.221, 9.676, 5.968], [4.718, 3.949, 5.74], [1.801, 1.335, 9.372], [5.095, 9.192, 0.505], [0.362, 4.931, 1.584], [6.305, 3.377, 1.413]], "Zr": [[6.569, 8.948, 6.426], [9.665, 10.004, 2.925], [4.574, 1.28, 0.367], [3.369, 1.501, 4.075], [1.881, 10.788, 6.365], [4.754, 2.471, 8.697], [10.608, 5.864, 9.776], [2.576, 6.25, 0.524], [1.211, 8.743, 3.696], [10.815, 0.147, 0.097], [7.95, 10.19, 0.324], [7.143, 5.252, 3.707], [10.444, 5.962, 4.019], [8.969, 4.177, 1.205], [7.011, 4.857, 9.921], [2.045, 9.184, 0.26], [8.337, 8.088, 8.761], [0.158, 9.348, 8.758], [7.079, 5.518, 6.795], [8.843, 0.296, 8.159], [6.994, 8.461, 3.282], [8.039, 0.315, 5.11]]}}, "structure_relaxed_by_dft": {"cubic_cell_side_angstrom": 11.145, "positions_angstrom": {"N": [[9.968, 8.134, 7.424], [7.227, 5.32, 1.144], [6.869, 0.076, 7.037], [9.016, 3.994, 10.09], [10.638, 7.994, 4.839], [3.205, 2.557, 10.256], [1.006, 4.57, 10.886], [0.921, 5.465, 5.354], [8.921, 2.023, 6.54], [0.874, 2.767, 8.281], [0.768, 6.837, 2.425], [6.012, 2.886, 10.601], [3.099, 7.944, 4.475], [9.646, 2.043, 0.674], [7.789, 3.242, 2.887], [3.754, 5.965, 2.648], [6.819, 7.002, 5.066], [1.087, 5.854, 8.158], [3.178, 0.804, 7.891], [8.728, 8.48, 1.679], [1.491, 10.569, 9.949], [3.582, 3.97, 7.586], [1.446, 1.679, 5.515], [0.404, 9.722, 1.727], [2.173, 10.754, 4.094], [10.92, 10.95, 7.483], [4.952, 2.082, 2.499], [4.873, 9.416, 7.782], [3.606, 8.343, 10.235], [10.603, 3.966, 3.056], [2.051, 2.313, 2.597], [8.333, 9.339, 4.87], [6.795, 3.933, 5.412], [6.739, 8.68, 10.335], [9.602, 1.112, 3.563], [5.115, 9.514, 2.588]], "Ti": [[4.855, 6.696, 4.723], [5.779, 0.189, 2.596], [8.294, 1.399, 2.097], [2.374, 7.229, 8.856], [8.797, 7.488, 5.664], [3.71, 3.915, 2.635], [4.824, 0.191, 6.742], [1.74, 0.194, 2.214], [10.816, 2.933, 10.126], [6.264, 2.526, 4.026], [2.004, 2.969, 0.652], [1.088, 3.502, 4.441], [4.331, 4.18, 10.872], [0.418, 7.258, 6.617], [0.274, 0.638, 4.315], [3.468, 10.151, 9.026], [9.217, 2.972, 4.519], [7.941, 2.037, 10.461], [4.003, 9.873, 4.371], [4.593, 5.516, 8.265], [5.24, 7.887, 9.153], [10.952, 2.174, 2.225], [10.892, 1.725, 6.764], [7.697, 7.234, 0.557], [6.315, 10.396, 8.991], [2.207, 6.14, 3.826], [6.956, 2.353, 6.717], [5.402, 5.991, 1.589], [10.599, 7.951, 1.056], [2.444, 2.483, 6.964], [2.506, 5.397, 6.566], [3.521, 8.317, 6.611], [8.991, 3.452, 8.113], [3.934, 7.996, 2.616], [2.091, 4.238, 9.158], [0.13, 4.431, 7.094], [10.225, 9.686, 5.963], [4.717, 3.908, 5.805], [1.859, 1.277, 9.418], [5.102, 9.111, 0.457], [0.458, 5.026, 1.621], [6.281, 3.338, 1.438]], "Zr": [[6.5, 8.911, 6.377], [9.6, 10.012, 2.923], [4.866, 1.091, 0.182], [3.387, 1.544, 4.195], [1.844, 10.784, 6.385], [4.821, 2.451, 8.735], [10.599, 5.793, 9.805], [2.736, 6.349, 0.519], [1.146, 8.815, 3.729], [10.786, 0.186, 0.108], [7.976, 10.125, 0.244], [7.297, 5.298, 3.673], [10.475, 5.971, 4.019], [9.037, 4.166, 1.224], [7.035, 4.804, 10.008], [2.037, 9.241, 0.317], [8.278, 8.014, 8.765], [0.083, 9.329, 8.827], [7.016, 5.578, 6.807], [8.835, 0.344, 8.19], [6.942, 8.478, 3.242], [7.994, 0.33, 5.096]]}}, "run_times": ["tight r²SCAN relaxation in our DFT code, 4 runs (100 atoms): 24 to 42 s each on 16 vCPUs (AMD EPYC, Intel Xeon).", "r²SCAN relaxations in our DFT code at a strain of each sign, 20 runs (100 atoms): 54 to 244 s each on 16 vCPUs (AMD EPYC, Intel Xeon)."]}